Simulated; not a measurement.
{"formula": "YbSe", "space_group": "Fm-3m", "property": "relaxed structure and ground state", "method": {"name": "r²SCAN+D3", "program": "dft", "in_general": "The crystal is relaxed with density functional theory in a plane-wave PAW code, using r²SCAN+D3, with spin. That is r²SCAN, a meta-GGA functional, with the D3(BJ) correction for dispersion forces. DFT starts from a learned potential's guess (PET-MAD or PET-OMat) where that lies near the starting structure, and from the starting structure too where the guess goes far. A few collinear magnetic orders are tried wherever a moment survives, and the relaxation keeps the starting symmetry unless such an order lowers it. All this is at 0 K, for perfectly ordered crystals, without zero-point energy, spin–orbit coupling or a Hubbard U. D3 adds an attraction between pairs of atoms, whose strength goes by their elements and their numbers of neighbours. It is used with Becke–Johnson damping and without its three-body term. D4 has one, but its pair terms differ too, since they depend on charges and have other fitted numbers. In the binding between layers, chains or molecules, that difference outweighed the triples in about half of 38 crystals that we compared. For some elements the pairs' strength can change abruptly with the number of neighbours, which put steps of up to 75 meV per atom in the energies of their measured crystals as we scaled the cells. Such steps turned up with Cr, Mn, Fe, Co, Ni, Ge, Mo, Tc, Ru, Pd, In, Sn, W, Re, Tl and Pb, though seldom with some of them.", "caveats": ["r²SCAN binds trivalent Yb too weakly, by about 0.6 eV for each Yb atom beyond its usual error, and divalent YbCl₂ by 0.4, in our tests against measurement."]}, "notes": ["r²SCAN binds trivalent Yb too weakly, by about 0.6 eV for each Yb atom beyond its usual error, and divalent YbCl₂ by 0.4, in our tests against measurement."], "caution": "Some of these results are doubtful; see the notes after them.", "values": {"volume_Å3_per_atom": 24.13, "density_g_per_cm3": 8.67, "formation_energy_eV_per_atom": -2.31, "band_gap_eV": 0.0, "magnetic_order": "none"}, "structure": {"cell": {"a": 5.779}, "sites": [["Yb", "4a", 0, 0, 0], ["Se", "4b", 0.5, 0.5, 0.5]], "relaxed_in": "r²SCAN+D3", "starting_structure": "a measured one from the Crystallography Open Database", "before_relaxation": {"space_group": "Fm-3m", "cell": {"a": 5.867}, "sites": [["Yb", "4a", 0, 0, 0], ["Se", "4b", 0.5, 0.5, 0.5]]}}, "measured": ["Measured at an unlisted temperature: a = 5.867 Å (Wyckoff, Crystal Structures, volume 1, 1963; COD 9008774). The relaxed volume is 4.4% smaller."], "notes_on_the_results": {"notes": ["Relaxed YbSe: space group Fm-3m, 2 atoms in the primitive cell, 24.13 Å³ per atom, 8.67 g/cm³", "Neighbours: Yb has 6 Se at 2.89 Å [YbSe₆ octahedron]. Se has 6 Yb at 2.89 Å.", "Formation energy: −2.310 eV per atom, from fcc Yb (space group Fm-3m) and trigonal Se (space group P3_121).", "Magnetism: no moments. No lower state came from starting with parallel spins.", "Band gap (r²SCAN+D3): none, as the valence and conduction bands overlap, by at least 0.15 eV. The density of states at the Fermi level, averaged over about 0.1 eV, is 0.45 per eV per atom. But r²SCAN puts ytterbium's filled 4f states too high, which often closes a gap. The electrons here nearly fill whole bands, so the real crystal may well be a semiconductor."], "on_the_method": {"caveats": ["The density of states at the Fermi level, averaged over about 0.1 eV, is 0.45 per eV per atom. But r²SCAN puts ytterbium's filled 4f states too high, which often closes a gap."]}}, "run_times": {"this_calculation": ["r²SCAN+D3 single point, 4 runs (2 atoms): from 2 s (10×10×10 k-mesh, light settings) to 6 s (10×10×10 k-mesh, spin-polarised, light settings) on 4 vCPUs (AMD EPYC), summing to 16 s.", "r²SCAN+D3 relaxation, 2 runs (2 atoms): 14 s (12×12×12 k-mesh, 5 steps) and 15 s (16×16×16 k-mesh, 4 steps) on 4 vCPUs (AMD EPYC).", "r²SCAN+D3 single point with band energies (2 atoms, 1,024 k-points, bands at 145 k-points): 6 s on 4 vCPUs (Intel Xeon).", "s-dftd3, D3 dispersion energies at several volumes (2 atoms): 1 s on 4 vCPUs (Intel Xeon).", "Together these used 3.5 vCPU-minutes."]}}